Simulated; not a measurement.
{"formula": "Er2Si2O7", "space_group": "C2/m", "property": "phonon spectrum", "method": {"name": "harmonic phonons by finite displacements in r²SCAN", "program": "Our DFT code for the forces and phonopy 4.13 for the interpolation, with our own scripts for the force constants and sums", "known_error": "In our tests of r²SCAN on insulators without moments, the highest optical frequency at Γ, without any longitudinal shift, was typically 1.3% from the measured one (91 crystals) and the entropy at 298 K 1.2% (62), with nine in ten within about 6 and 4%, but one soft polar mode was 30% too low."}, "notes": ["The force constants are from frozen waves at 9 distinct wavevectors, on a superlattice that is at least 13 Å across.", "The LO–TO splitting is from Born charges and ε∞ found by perturbation theory in our DFT code with r²SCAN.", "The optical frequencies at Γ are without the shift of the longitudinal modes.", "The sums over the modes are given whether or not the crystal survives to each temperature, and leave out anharmonicity and thermal expansion.", "The sums also lack the part of the 4f electrons that are held in the core.", "An instability between the calculated wavevectors could be missed, as could a weak one to a uniform strain.", "The Debye temperature is that of a Debye spectrum with the same mean frequency, and can lie far from the usual one, which rests on the sound waves.", "The dispersion's lines are in the reciprocal axes of the conventional cell, and run from Γ up to the wave that doubles the primitive cell. A point with * is interpolated, which is least sure for the lowest branches, and can make a real mode imaginary. At ζ = 0 the longitudinal modes have their shift for that direction.", "Wavevectors q are in the reciprocal axes of the conventional cell. After ≡ comes the shortest equivalent one.", "Our tests of these vibrations against measurement had no crystal with a partly filled 4f shell in the core.", "The remaining notes are on the crystal's structure and ground state.", "Er is calculated as trivalent, with its 4f electrons held in the core, so their moment and levels are left out. Its PAW file is pslibrary's, regenerated with an added f projector that was set by agreement with VASP.", "The gap in r²SCAN is usually too narrow, but the 4f levels that are left out, above all Pr's and Tb's, can really lie inside a wide gap, and make the real one narrower still."], "values": {"has_imaginary_modes": false, "highest_frequency_cm-1": 1158, "optical_frequencies_at_gamma_cm-1": [89, 138, 148, 162, 163, 199, 208, 222, 250, 275, 308, 357, 370, 381, 412, 430, 468, 481, 494, 494, 519, 567, 665, 847, 888, 911, 921, 922, 950, 1093], "highest_longitudinal_frequency_at_gamma_cm-1": 1158, "frequencies_at_zone_boundary_cm-1": {"q = (1, 0, 1/2) ≡ (0, 1, 1/2)": [56, 62, 98, 104, 129, 138, 161, 171, 182, 226, 227, 256, 281, 316, 342, 358, 360, 417, 431, 454, 473, 513, 516, 534, 556, 676, 850, 894, 921, 934, 957, 966, 1098], "q = (1/2, 1/2, 0)": [58, 83, 101, 106, 145, 152, 163, 166, 197, 209, 241, 251, 274, 327, 342, 360, 419, 419, 443, 447, 469, 479, 521, 565, 578, 655, 855, 900, 924, 926, 960, 963, 1129], "q = (0, 0, 1/2)": [69, 96, 100, 115, 147, 155, 170, 171, 196, 224, 232, 287, 289, 340, 351, 351, 354, 411, 447, 456, 483, 490, 515, 526, 548, 666, 873, 897, 909, 909, 930, 1044, 1110], "q = (1/2, 1/2, 1/2)": [74, 91, 103, 121, 125, 146, 161, 165, 202, 210, 227, 276, 281, 298, 335, 370, 402, 419, 435, 447, 466, 518, 532, 545, 549, 649, 847, 891, 913, 938, 941, 1001, 1108], "q = (1, 0, 0) ≡ (0, 1, 0)": [80, 92, 105, 116, 150, 158, 186, 189, 199, 217, 235, 255, 259, 346, 370, 372, 383, 410, 455, 465, 473, 473, 488, 495, 575, 681, 857, 880, 923, 923, 967, 1005, 1100]}, "dispersion_cm-1": {"(ζ, 0, 0)": {"ζ = 0": [0, 0, 0, 89, 138, 148, 162, 168, 199, 222, 223, 269, 275, 308, 357, 370, 390, 412, 430, 472, 481, 494, 519, 567, 612, 665, 854, 888, 921, 922, 950, 953, 1148], "ζ = 1/2*": [73, 83, 87, 111, 141, 154, 160, 164, 197, 218, 225, 251, 281, 331, 347, 359, 418, 432, 433, 456, 465, 481, 512, 570, 573, 665, 859, 884, 914, 944, 957, 960, 1132], "ζ = 1": [80, 92, 105, 116, 150, 158, 186, 189, 199, 217, 235, 255, 259, 346, 370, 372, 383, 410, 455, 465, 473, 473, 488, 495, 575, 681, 857, 880, 923, 923, 967, 1005, 1100]}, "(0, ζ, 0)": {"ζ = 0": [0, 0, 0, 89, 148, 149, 162, 163, 199, 208, 230, 250, 275, 357, 365, 370, 381, 412, 430, 468, 481, 494, 516, 519, 584, 665, 847, 911, 921, 922, 950, 1017, 1093], "ζ = 1/2*": [52, 72, 93, 101, 150, 155, 163, 180, 193, 213, 236, 247, 266, 355, 360, 376, 379, 410, 432, 470, 476, 492, 502, 508, 578, 675, 853, 901, 918, 925, 955, 1012, 1097], "ζ = 1": [80, 92, 105, 116, 150, 158, 186, 189, 199, 217, 235, 255, 259, 346, 370, 372, 383, 410, 455, 465, 473, 473, 488, 495, 575, 681, 857, 880, 923, 923, 967, 1005, 1100]}, "(0, 0, ζ)": {"ζ = 0": [0, 0, 0, 89, 138, 148, 162, 165, 199, 218, 222, 275, 308, 325, 357, 370, 381, 412, 430, 477, 481, 494, 495, 519, 567, 665, 855, 888, 921, 922, 950, 1038, 1110], "ζ = 1/4*": [56, 64, 88, 103, 128, 152, 167, 167, 198, 220, 225, 279, 312, 323, 357, 362, 369, 417, 423, 481, 483, 485, 506, 517, 559, 665, 863, 894, 915, 917, 939, 1039, 1108], "ζ = 1/2": [69, 96, 100, 115, 147, 155, 170, 171, 196, 224, 232, 287, 289, 340, 351, 351, 354, 411, 447, 456, 483, 490, 515, 526, 548, 666, 873, 897, 909, 909, 930, 1044, 1110]}}, "density_of_states": {"bin_width_cm-1": 100, "percent_of_modes": [8, 19, 13, 11, 15, 10, 3, 0, 6, 11, 2, 3]}, "mean_frequency_cm-1": 448, "mean_frequency_by_element_cm-1": {"Er": 142, "Si": 592, "O": 495}, "debye_temperature_of_the_mean_frequency_K": 860, "widest_gap_cm-1": 161, "branch_groups": [{"branches": 25, "range_cm-1": [0, 619], "kinetic_energy_percent": {"O": 63, "Er": 24, "Si": 13}}, {"branches": 1, "range_cm-1": [645, 681], "kinetic_energy_percent": {"Si": 55, "O": 44}}, {"branches": 6, "range_cm-1": [842, 1056], "kinetic_energy_percent": {"O": 68, "Si": 32}}, {"branches": 1, "range_cm-1": [1093, 1158], "kinetic_energy_percent": {"O": 84, "Si": 16}}], "zero_point_energy_meV_per_atom": 83.4, "vibrational_free_energy_meV_per_atom": {"50 K": 83, "100 K": 82, "200 K": 73, "298 K": 59, "600 K": -20, "1000 K": -176}, "vibrational_entropy_J_per_K_mol_atoms": {"50 K": 1.3, "100 K": 4.5, "200 K": 11.5, "298 K": 17.5, "600 K": 31.4, "1000 K": 43.1}, "isochoric_heat_capacity_J_per_K_mol_atoms": {"50 K": 2.8, "100 K": 7.0, "200 K": 13.2, "298 K": 17.0, "600 K": 22.0, "1000 K": 23.8}, "isochoric_specific_heat_at_298_K_J_per_g_K": 0.373, "mean_on_site_force_constant_N_per_m": {"Er": 266, "Si": 723, "O": 308}, "rms_displacement_along_one_axis_at_298_K_Å": {"Er": 0.066, "Si": 0.063, "O": 0.088}, "rms_displacement_along_one_axis_at_0_K_Å": {"Er": 0.03, "Si": 0.039, "O": 0.057}, "rms_displacement_by_axis_at_298_K_Å": {"Er": {"a": 0.061, "b": 0.063, "c": 0.073}, "Si": {"a": 0.059, "b": 0.069, "c": 0.06}, "O": {"a": 0.081, "b": 0.095, "c": 0.087}}}, "structure": {"cell": {"a": 6.809, "b": 8.89, "c": 4.724, "beta": 101.92}, "sites": [["Er", "4g", 0, 0.3069, 0], ["Si", "4i", 0.2195, 0, 0.4122], ["O", "2c", 0, 0, 0.5], ["O", "4i", 0.3826, 0, 0.7155], ["O", "8j", 0.2366, 0.1505, 0.2209]], "relaxed_in": "r²SCAN", "starting_structure": "a calculated one from the Materials Project"}, "ground_state": {"method": "r²SCAN", "program": "our DFT code", "energy_above_hull_meV_per_atom": 0, "magnetic_order_without_4f_moments": "none"}, "notes_on_the_results": {"notes": ["The zone's boundary is listed only where a wave doubles the cell. The softest mode there has 77% of its kinetic energy on Er and 23% on O. O moves furthest."]}, "run_times": {"this_property": ["Our DFT code, r²SCAN single point, 23 runs (11 atoms, 128 k-points): 20 to 34 s each on 4 vCPUs (AMD EPYC), summing to 12 min.", "Our DFT code, r²SCAN single point, 104 runs: from 11 s (22 atoms, 64 k-points) to 38 s (44 atoms, 32 k-points) on 16 vCPUs (AMD EPYC), summing to 34 min.", "Our DFT code, r²SCAN DFPT permittivity and Born charges with their ground state (11 atoms, 75 k-points): 48 s on 16 vCPUs (AMD EPYC).", "phonopy, phonon spectrum and thermal properties from given force constants (11 atoms): 4 s on 4 vCPUs (AMD EPYC).", "phonopy, phonon density of states from given force constants (11 atoms): 2 s on 4 vCPUs (AMD EPYC).", "phonopy, phonon dispersion from given force constants (11 atoms): 2 s on 4 vCPUs (AMD EPYC).", "Together these used 10 vCPU-hours."]}}